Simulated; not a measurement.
{"formula": "Zr2CoN", "space_group": "Cmcm", "property": "magnetocrystalline anisotropy and orbital moments", "method": {"name": "r²SCAN with spin–orbit coupling, in the projected form, by second variation, summed by tetrahedra", "program": "dft", "known_error": "On 20 ferromagnetic metals in our tests, given their measured structures and orders, it had the measured easy direction for 16 and the anisotropy constant within a factor of two for 10, but another order can reverse its sign. r²SCAN has no unique form for spins that can tilt. On 60 random magnets with small cells, in the DFT code but with smearing, older PAW data and coarser k-meshes, the spin–orbit part in its multicollinear form, which we trust less, differed from the projected form's by a median of 21%, and had the other sign for 6. In the projected form, second variation came within 10% of self-consistent runs for 56 of the 58 of those that had both."}, "notes": ["The anisotropy is for 0 K, and includes the dipolar energy. We haven't tested the orbital moments against measurements.", "The remaining notes are on the crystal's structure and ground state.", "r²SCAN can give a metal moments that are too large, or that the real one lacks, and can choose the wrong order."], "values": {"anisotropy_constant_MJ_per_m3": 0.014, "anisotropy_energy_meV_per_magnetic_atom": 0.0049, "easy_axis": "[1 −0.05 0]", "hard_axis": "c", "direction_is_clear_of_the_k_point_error": true, "orbital_moments_μB": {"spins along [1 −0.05 0]": {"Co": 0.047}, "spins along [210]": {"Co": 0.046}}}, "structure": {"cell": {"a": 3.381, "b": 20.344, "c": 3.349}, "sites": [["Zr", "4c", 0, 0.0845, 0.25], ["Zr", "4c", 0, 0.3035, 0.25], ["Co", "4c", 0, 0.4605, 0.25], ["N", "4c", 0, 0.1947, 0.25]], "relaxed_in": "r²SCAN", "starting_structure": "a calculated one from the Alexandria database"}, "ground_state": {"method": "r²SCAN", "program": "dft", "energy_above_hull_meV_per_atom": 86, "magnetic_order": "antiferromagnetic"}, "notes_on_the_results": {"notes": ["In the calculated order, spins are parallel out to 3.35 Å, and opposed in all of the Co–Co pairs at 3.38 Å and in all at 4.10 Å. The real crystal's pattern can be another.", "Spin–orbit coupling is added to the collinear state by second variation. In r²SCAN the spin moments within atomic spheres are Co ±1.12 μB.", "The easiest direction is [1 −0.05 0]. Spins along [210] cost 0.0049 meV per magnetic atom more, and along c, the hardest, 0.0733. The barrier between the first two is K = 0.0135 MJ/m³, to within about 0.0058 from the k-points and how they are summed. The order has less symmetry than the crystal, and this is for the domain whose spins are reversed by the shortest step along [1 −1 0] and kept by that along [110].", "In meV per magnetic atom, the energy along [210] less that along [1 −0.05 0] is made of +0.0135 from spin–orbit coupling in second variation with smearing, +0.0024 from removing the smearing and −0.0111 from the dipolar fields between the atoms (without a sample's shape). Half the change in each element's spin–orbit energy is Zr +0.0127, Co −0.0004, N +0.0001. That splits what two elements cause together equally between them, and would add up to the first part if second order were exact.", "Orbital moments are means over a site's atoms, projected on orthogonalised (Löwdin) atomic orbitals, in second variation, and positive where parallel to the atom's spin.", "The dipolar part is summed over the spin density of the run without spin–orbit coupling. It leaves out each atom's field on itself, taking an atom to be all the points that lie nearest to it. With touching spheres as the atoms, it would be −0.0113 meV per magnetic atom, in place of −0.0111.", "In its projected form, r²SCAN sees the spin density only along the direction that is being tested, so a tilt of the spins away from that direction has no exchange field.", "The finest k-mesh has 1,440 points. The directions' energies are summed on it by tetrahedra, which have no smearing but converge more slowly with the k-mesh. The density, the spin and orbital moments and the elements' shares have a Gaussian smearing of 0.1 eV. The PAW data and the cutoff, of 561 eV, are the defaults of the DFT code."]}, "run_times": {"this_property": ["r²SCAN single point (16 atoms, 180 k-points, spin-polarised): 47 s on 8 vCPUs (Intel Xeon).", "NumPy and SciPy, dipolar sum over the spin density: 9 s on 8 vCPUs (Intel Xeon).", "r²SCAN single point with force-theorem magnetic anisotropy, continued from the converged state (16 atoms, 180 k-points, 1,440-point k-mesh for the non-self-consistent bands, spin-polarised): 8.9 min on 8 vCPUs (Intel Xeon).", "Together these used 79 vCPU-minutes."]}}